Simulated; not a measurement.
{"formula": "RhPt2Cu", "space_group": "Cmmm", "property": "optical response and colour of a metal", "method": {"name": "r²SCAN", "program": "dft", "known_error": "In our tests on 21 metals, its reflectance near 633 nm missed the measured one by 4 percentage points in the median, but by 19 to 28 in copper, TiN and AuAl₂, and in an earlier test by 38 in VN."}, "notes": ["The spectrum is that of independent particles, without local fields or spin–orbit coupling. The free electrons' damping isn't calculated, but taken as 0.1 eV. The transitions between bands are smeared by 0.1 eV, and their lifetimes, which would smooth peaks and dips, are left out.", "A reflectance is a flat surface's at normal incidence, and the colour is that of its mirror reflection in daylight. They and ε are means over polarisations. The film is free-standing and has that mean ε, and the sunlight is AM1.5G. The sphere is far smaller than the wavelength, and a value for a range is a mean over photon energy.", "r²SCAN puts the filled d bands of Cu too high, so any transitions from them begin too low, in a true metal by some tenths of an eV.", "The lowest plasmon is taken as the first energy at which ε₁ rises through zero with an ε₂ under 2, or under 5 if that zero is sharp."], "values": {"unscreened_plasma_energy_of_free_electrons_eV": 7.44, "least_unscreened_plasma_energy_over_polarisations_eV": 6.92, "polarisation_of_plasmon_and_onset": "along c", "lowest_plasmon_eV": null, "interband_onset_eV": null, "reflectance_percent": {"450 nm": 68, "550 nm": 74, "633 nm": 77, "650 nm": 77}, "permittivity_at_633_nm": {"ε1": -22, "ε2": 21}, "interband_ε2": {"0.5 eV": 146, "0.75 eV": 77, "1 eV": 47, "1.25 eV": 32, "1.5 eV": 27, "2 eV": 19, "3 eV": 11, "5 eV": 4.9}, "plasmonic_quality_−ε1/ε2_at_633_nm": 1.0, "colour_CIELAB": {"L*": 89, "a*": 1, "b*": 4, "C*": 4}, "sunlight_absorbed_by_an_opaque_piece_percent": 21, "daylight_through_a_10_nm_film_percent": 19, "width_of_hyperbolic_range_eV": 0.0, "absorption_of_a_small_sphere_in_water_um2_per_um3": {"400 to 700 nm": 12, "700 to 1350 nm": 2.1}, "mean_interband_ε2_from_800_to_2500_nm": 57}, "structure": {"cell": {"a": 5.411, "b": 7.669, "c": 2.706}, "sites": [["Rh", "2a", 0, 0, 0], ["Pt", "4f", 0.25, 0.25, 0.5], ["Cu", "2b", 0.5, 0, 0]], "relaxed_in": "r²SCAN", "starting_structure": "a calculated one from the Alexandria database"}, "ground_state": {"method": "r²SCAN", "program": "dft", "energy_above_hull_meV_per_atom": 0, "magnetic_order": "none"}, "notes_on_the_results": {"notes": ["The free electrons' plasma energy is 7.44 eV (7.2 along a, 6.9 along b and 8.2 along c). The plasmon is given for light polarised along c, where the crystal conducts best. That polarisation's ε₁ first rises through zero at 8.21 eV, but with an ε₂ of 3.3 that is too damped to count as a plasmon. With such a loss a zero counts only if its width is under a fifth of its energy, and this one's width is more than that energy. That polarisation has no plasmon up to 24 eV.", "For light polarised along c, the ε₂ of the transitions between bands is already over 1 at 0.3 eV, the lowest energy that is looked at, so no onset is given.", "The absorption of a small sphere of it in water has no strong, clear peak between 0.5 and 5 eV, but rises to 107 μm² per μm³ by 5 eV. The sphere's plasmon needs ε₁ near −3.5 and a small ε₂.", "From 6.70 eV to 7.03 eV, ε₁ is negative for one polarisation and positive for another, and that is the widest of several such stretches. But to count as hyperbolic it has to be larger in size than ε₂ in both, and no such range is 0.05 eV wide. Within that stretch it comes nearest at 6.88 eV, where ε is −0.29 + 4.5i along a, 0.27 + 4.1i along b and −0.32 + 4.3i along c."]}, "run_times": {"this_property": ["r²SCAN single point with independent-particle optics (4 atoms, 1,024 k-points, 72 bands, k·p interpolation between the k-points): 67 s on 4 vCPUs (AMD EPYC)."]}}